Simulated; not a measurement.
{"formula": "V2CrRh5", "space_group": "Pbam", "property": "orbital make-up of the electronic states", "method": {"name": "r²SCAN, with Löwdin's projections of the states", "program": "our DFT code", "known_error": "In our tests on 61 crystals, our DFT code and VASP agreed within 0.05 eV on a centre and 1 point on a share nine times in ten, but another choice of orbitals often changes a share by 10 to 60% of itself, and typically moves a centre by 0.1 eV, or by 0.3 for an early metal's d and 0.7 for a metal's p."}, "notes": ["Our DFT code projects the states on free atoms' orbitals, made orthogonal by Löwdin's method, and our own script averages over energy, so counts and shares are approximate.", "A shell's centre is the mean energy of the middle 80% of its filled states, over all its element's atoms, and its marks are the means around their 10% and 90% points. Its count includes its share of the bonds, so a formally empty shell has one too.", "Energies are from the Fermi level, and states are counted down to −12 eV, or −17 for V 3d and Cr 3d. A shell may have gaps between its marks, so its centre is a mean and needn't be a level. Weight in a distant band can pull a mark far out, and the centre too.", "Densities of states are of both spins, and are converged to about 5%, except beside narrow peaks and in dips. Those at the Fermi level are averaged over about 0.1 eV, so beside a steep edge they take in its tail.", "The rest of the states lies in shells that aren't named, such as most elements' outer s, or in no orbital, as between the atoms. Most metals' empty p shells aren't projected on, so their neighbours' counts and shares take in part of that weight.", "The remaining notes are on the crystal's structure and ground state.", "r²SCAN puts the magnetic metals Cr, Fe and Co too low in energy beside many of their compounds, so one that has been made can seem unstable, most of all where that element is among its competing phases.", "r²SCAN can give a metal moments that are too large, or that the real one lacks, and can choose the wrong order."], "structure": {"cell": {"a": 5.323, "b": 10.614, "c": 3.818}, "sites": [["V", "4g", 0.2208, 0.3678, 0], ["Cr", "2b", 0, 0, 0.5], ["Rh", "2d", 0, 0.5, 0.5], ["Rh", "4g", 0.233, 0.1203, 0], ["Rh", "4h", 0.023, 0.7524, 0.5]], "relaxed_in": "r²SCAN", "starting_structure": "a calculated one from the Alexandria database"}, "values": {"filled_shells": {"V 3d": {"electrons_per_atom": 3.8, "centre_eV": -2.44, "lower_mark_eV": -5.0, "upper_mark_eV": -0.5}, "Cr 3d": {"electrons_per_atom": 4.9, "centre_eV": -2.18, "lower_mark_eV": -4.7, "upper_mark_eV": -0.6}, "Rh 4d": {"electrons_per_atom": 8.2, "centre_eV": -3.24, "lower_mark_eV": -5.3, "upper_mark_eV": -1.1}}, "states_at_the_fermi_level_per_eV_per_atom": 0.53, "mean_states_per_eV_per_atom_in_ranges_from_the_fermi_level": {"−1.5 to 0 eV": 1.03, "−0.3 to 0 eV": 0.54, "0 to 0.3 eV": 0.69, "0 to 1.5 eV": 1.35}, "shares_at_the_fermi_level_percent": {"Rh 4d": 43, "V 3d": 36, "Cr 3d": 12, "the rest": 10}, "states_at_the_fermi_level_per_eV_per_atom_of_its_element": {"V 3d": 0.77, "Cr 3d": 0.49, "Rh 4d": 0.36}}, "ground_state": {"method": "r²SCAN", "program": "our DFT code", "energy_above_hull_meV_per_atom": 23, "magnetic_order": "antiferromagnetic"}, "notes_on_the_results": {"notes": ["Within 1.5 eV of the Fermi level the density of states, per eV and atom and averaged over about 0.1 eV, is highest (1.85) at +0.75 eV. Within 1.5 eV of the Fermi level it is lowest (0.50) at −0.10 eV."]}, "run_times": {"this_property": ["Our DFT code, r²SCAN single point with density of states (32 atoms, 140 k-points, 819-point k-mesh for the density of states, spin-polarised): 5.6 min on 16 vCPUs (Intel Xeon)."]}}